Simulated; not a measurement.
{"formula": "BaCu5P3", "space_group": "Cmcm", "property": "Bader charges", "method": {"name": "r²SCAN, with Bader's analysis of the density", "program": "our DFT code", "known_error": "In our tests on over 100 crystals, our DFT code's and VASP's mean charges of an element differed by 0.01 e in the median, and by about 0.3 e at most, in perchlorates, where our DFT code's match a calculation with all the electrons."}, "notes": ["Sites are numbered by element in the order of the structure's list, and are given only where an element's atoms differ by 0.05 e or more.", "A Bader charge is not an oxidation state: in a salt it's usually smaller, and in an alloy it also counts how the atoms share the space.", "Our own script averages the atoms' charges, and gives any maximum of the density on a bond between two like atoms of a non-metal or metalloid to those atoms.", "Electrons between the atoms, as in an electride, count as an atom's unless the density has a maximum there."], "values": {"mean_charges_e": {"Ba": 1.3, "Cu": 0.25, "P": -0.84}, "charges_of_unlike_sites_e": {"Cu1": 0.28, "Cu2": 0.24, "Cu3": 0.23, "P1": -0.88, "P2": -0.82}, "mean_basin_volumes_Å3": {"Ba": 23.7, "Cu": 12.2, "P": 18.8}}, "structure": {"cell": {"a": 3.86, "b": 12.181, "c": 11.973}, "sites": [["Ba", "4c", 0, 0.166, 0.25], ["Cu", "4a", 0, 0, 0], ["Cu", "8f", 0, 0.1902, 0.5649], ["Cu", "8f", 0, 0.4464, 0.146], ["P", "4c", 0, 0.8858, 0.25], ["P", "8f", 0, 0.3792, 0.5399]], "relaxed_in": "r²SCAN", "starting_structure": "a calculated one from the Alexandria database"}, "ground_state": {"method": "r²SCAN", "program": "our DFT code", "energy_above_hull_meV_per_atom": 17, "magnetic_order": "none"}, "run_times": {"this_property": ["Our DFT code, r²SCAN single point with Bader charges (18 atoms, 324 k-points): 30 s on 16 vCPUs (AMD EPYC)."]}}